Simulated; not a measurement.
{"formula": "Li2HgGa2Cl6", "space_group": "P-1", "property": "effective masses", "method": {"name": "r²SCAN+rVV10 without spin–orbit coupling or phonons, as the bare bands' conductivity masses, averaged over each edge's carriers at 300 K", "program": "The DFT code and BoltzTraP2 26.3.1", "known_error": "In our tests against HSE06 with spin–orbit coupling, r²SCAN's mean masses were 8% off for the electrons of 12 semiconductors and 13% off for the holes of nine, which were mostly too light."}, "notes": ["A carrier's mass is the harmonic mean over directions.", "The distance to the next band is the least at one k-point, among the states within 0.1 eV of the edge.", "Spin–orbit coupling on its heavy atoms can change the masses markedly.", "Coordinates of k are in the reciprocal axes of the conventional cell.", "The remaining notes are on the crystal's structure and ground state.", "The gap of a halide in r²SCAN+rVV10 is typically 25 to 35% too narrow, by our tests."], "structure": {"cell": {"a": 6.266, "b": 6.406, "c": 8.587, "alpha": 68.73, "beta": 73.68, "gamma": 73.73}, "sites": [["Li", "2i", 0.172, 0.2925, 0.1428], ["Hg", "1a", 0, 0, 0], ["Ga", "2i", 0.4693, 0.5866, 0.3557], ["Cl", "2i", 0.1673, 0.5248, 0.3055], ["Cl", "2i", 0.2545, 0.5386, 0.8488], ["Cl", "2i", 0.4425, 0.9657, 0.2606]], "relaxed_in": "r²SCAN+rVV10", "starting_structure": "a calculated one from the Alexandria database"}, "values": {"electron_mass_mₑ": 1.0, "electron_masses_by_direction_mₑ": {"at 12° from [1−1−1]": 0.43, "at 21° from a": 2.5, "at 20° from the normal to the ac plane": 6.1}, "electron_density_of_states_mass_mₑ": 2.0, "effective_density_of_conduction_states_at_300_K_per_cm3": 7.1e+19, "conduction_bottom_at": "zone-boundary point k = (0, 0.5, 0.5)", "distance_to_the_next_conduction_band_eV": 0.86, "hole_mass_mₑ": 2.9, "hole_masses_by_direction_mₑ": {"at 20° from b": 2.0, "at 18° from [1−11]": 2.4, "at 11° from [11−1]": 10}, "hole_density_of_states_mass_mₑ": 3.1, "effective_density_of_valence_states_at_300_K_per_cm3": 1.4e+20, "valence_top_at": "zone-boundary point k = (0.5, 0.5, 0)", "distance_to_the_next_valence_band_eV": 0.91}, "ground_state": {"method": "r²SCAN+rVV10", "program": "dft", "energy_above_hull_meV_per_atom": 109, "magnetic_order": "none"}, "run_times": {"this_property": ["r²SCAN+rVV10 single point with band energies, 5 runs (11 atoms, 40 k-points): from 8 s (bands at 263 k-points) to 24 s (bands at 320 k-points) on 16 vCPUs (Intel Xeon), summing to 72 s.", "BoltzTraP2, band interpolation and Boltzmann transport (11 atoms, 2 bands, 616 irreducible k-points): 7 s on 4 vCPUs (Intel Xeon).", "Together these used 20 vCPU-minutes."]}}